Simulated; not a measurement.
{"material": "amorphous Ti₀.₈Be₀.₂O₁.₁N₀.₄₇ on GaN", "family": "amorphous insulators on GaN and silicon carbide", "design": {"channel": "GaN", "host": "Ti", "guest": "Be", "share": 0.2, "nitrogen": 0.3}, "what": "one periodic stack of amorphous Ti₀.₈Be₀.₂O₁.₁N₀.₄₇ and GaN(0001), with two interfaces", "formula": "Be9Ga120Ti37H18N144O56", "method": "Quenched from the melt with the learned potential PET-MAD, and partly relaxed in r²SCAN with the channel's inner planes held. The barriers use this stack's line-up, HSE06 edges for the channel, and dielectric-dependent PBE0 edges for the vibrating glass. The channel is two mirrored halves, whose backs are capped with hydrogen and face each other across a gap.", "check_against_measurements": {"summary": "Barriers for holes were compared with 18 photoemission values from three groups, mostly of simple oxides on GaN. A change of insulator within one group's values was 0.63 eV off, against 1.03 eV for predicting no change, but among the metal oxides alone it was hardly better than predicting no change. Barriers for electrons failed the same check (1.6 eV off, no better than no change), and oxynitrides, the interface's own dipole and the other properties are unchecked.", "properties": {"barrier for holes": {"bar": "missed, with an error in a change of 0.63 eV, where 0.5 was allowed and predicting no change gives 1.03", "least_change_taken_as_resolved": "0.65 eV"}}, "failed": {"barrier for electrons": "an error in a change of 1.63 eV, against a bar of 0.50 and 1.60 for predicting no change"}}, "known_limit": "Against 12 measured cases on GaN and SiC, ten of this method's conduction edges were within about 0.8 eV, as often high as low. MgO's was about 3 eV too low, and that of an oxide of Al and Ti 1.5 eV too high. So a change in the barrier for electrons between insulators was no better than predicting none.", "caveats": ["By our own rule, a cell is partly crystallised if its cations' strongest Bragg peak is over half a perfect crystal's. Glassy ones have 0.15 to 0.4 of it, and some lie between.", "The hybrid's gaps of these glasses can miss those of real films by about 2 eV either way. Silica's is 9.9 eV against a measured 8.9 (Afanas'ev and Stesmans, 2000), and MgO's barriers on GaN are 2.3 eV for holes and 0.1 for electrons, against a measured 1.2 and 2.8 (Supardan and colleagues, 2019)."], "against_photoemission": "This very pair wasn't compared. In the check's TiO₂ on GaN, the insulator's conduction edge over the channel's valence edge is 0.53 eV above one group's measured value, and the barrier for holes is 0.34 eV above one group's measured value. Nitrogen moves the valence edge, and this design may miss by another amount.", "quench_ps": 13.8, "partly_crystallised": false, "strongest_bragg_peak_of_the_cations": 0.245, "barriers_ev": {"electrons": 0.06, "holes": 0.021}, "r2scan_gap_at_one_k_point_ev": 1.318, "largest_force_left_ev_angstrom": 0.1, "structure_from_learned_potential": {"lattice_angstrom": [[9.567, 5.524, 0.0], [-9.567, 5.524, 0.0], [0.0, 0.0, 45.847]], "sites_fractional": [["Ga", 0.9971, 0.5014, 0.6154], ["Ga", 0.1599, 0.8335, 0.6129], ["Ga", 0.9974, 0.0014, 0.6087], ["Ga", 0.1666, 0.3375, 0.6105], ["Ga", 0.3352, 0.6687, 0.6118], ["Ga", 0.3278, 0.1653, 0.6105], ["Ga", 0.4983, 0.5003, 0.6081], ["Ga", 0.6673, 0.8392, 0.6111], ["Ga", 0.4936, 0.999, 0.6131], ["Ga", 0.6607, 0.3285, 0.6116], ["Ga", 0.8326, 0.6683, 0.612], ["Ga", 0.8337, 0.1689, 0.6111], ["N", 0.164, 0.6662, 0.6002], ["N", 0.3288, 0.9986, 0.5978], ["N", 0.1643, 0.1695, 0.5969], ["N", 0.3316, 0.5031, 0.5963], ["N", 0.4976, 0.8356, 0.5975], ["N", 0.4977, 0.3301, 0.5975], ["N", 0.6675, 0.6709, 0.5982], ["N", 0.8327, 0.0047, 0.5964], ["N", 0.663, 0.1629, 0.5983], ["N", 0.8291, 0.4983, 0.5991], ["N", 0.9964, 0.8335, 0.5968], ["N", 0.9988, 0.3379, 0.598], ["Ga", 0.1659, 0.6662, 0.5564], ["Ga", 0.3329, 0.9992, 0.5554], ["Ga", 0.1666, 0.1673, 0.5546], ["Ga", 0.3326, 0.5007, 0.5544], ["Ga", 0.4995, 0.8338, 0.5553], ["Ga", 0.5, 0.3322, 0.5548], ["Ga", 0.668, 0.6682, 0.5552], ["Ga", 0.8331, 0.0009, 0.5545], ["Ga", 0.6659, 0.1655, 0.5555], ["Ga", 0.8334, 0.4997, 0.556], ["Ga", 0.9999, 0.833, 0.5548], ["Ga", 0.9997, 0.3344, 0.5555], ["N", 0.0, 0.5, 0.5414], ["N", 0.1667, 0.8333, 0.5414], ["N", 0.0, 0.0, 0.5414], ["N", 0.1667, 0.3333, 0.5414], ["N", 0.3333, 0.6667, 0.5414], ["N", 0.3333, 0.1667, 0.5414], ["N", 0.5, 0.5, 0.5414], ["N", 0.6667, 0.8333, 0.5414], ["N", 0.5, 0.0, 0.5414], ["N", 0.6667, 0.3333, 0.5414], ["N", 0.8333, 0.6667, 0.5414], ["N", 0.8333, 0.1667, 0.5414], ["Ga", 0.0, 0.5, 0.4987], ["Ga", 0.1667, 0.8333, 0.4987], ["Ga", 0.0, 0.0, 0.4987], ["Ga", 0.1667, 0.3333, 0.4987], ["Ga", 0.3333, 0.6667, 0.4987], ["Ga", 0.3333, 0.1667, 0.4987], ["Ga", 0.5, 0.5, 0.4987], ["Ga", 0.6667, 0.8333, 0.4987], ["Ga", 0.5, 0.0, 0.4987], ["Ga", 0.6667, 0.3333, 0.4987], ["Ga", 0.8333, 0.6667, 0.4987], ["Ga", 0.8333, 0.1667, 0.4987], ["N", 0.1667, 0.6667, 0.4847], ["N", 0.3333, 1.0, 0.4847], ["N", 0.1667, 0.1667, 0.4847], ["N", 0.3333, 0.5, 0.4847], ["N", 0.5, 0.8333, 0.4847], ["N", 0.5, 0.3333, 0.4847], ["N", 0.6667, 0.6667, 0.4847], ["N", 0.8333, 1.0, 0.4847], ["N", 0.6667, 0.1667, 0.4847], ["N", 0.8333, 0.5, 0.4847], ["N", 0.0, 0.8333, 0.4847], ["N", 1.0, 0.3333, 0.4847], ["Ga", 0.1667, 0.6667, 0.442], ["Ga", 0.3333, 1.0, 0.442], ["Ga", 0.1667, 0.1667, 0.442], ["Ga", 0.3333, 0.5, 0.442], ["Ga", 0.5, 0.8333, 0.442], ["Ga", 0.5, 0.3333, 0.442], ["Ga", 0.6667, 0.6667, 0.442], ["Ga", 0.8333, 1.0, 0.442], ["Ga", 0.6667, 0.1667, 0.442], ["Ga", 0.8333, 0.5, 0.442], ["Ga", 0.0, 0.8333, 0.442], ["Ga", 1.0, 0.3333, 0.442], ["N", 0.0, 0.5, 0.4281], ["N", 0.1667, 0.8333, 0.4281], ["N", 0.0, 0.0, 0.4281], ["N", 0.1667, 0.3333, 0.4281], ["N", 0.3333, 0.6667, 0.4281], ["N", 0.3333, 0.1667, 0.4281], ["N", 0.5, 0.5, 0.4281], ["N", 0.6667, 0.8333, 0.4281], ["N", 0.5, 0.0, 0.4281], ["N", 0.6667, 0.3333, 0.4281], ["N", 0.8333, 0.6667, 0.4281], ["N", 0.8333, 0.1667, 0.4281], ["Ga", 0.0, 0.5, 0.3854], ["Ga", 0.1667, 0.8333, 0.3854], ["Ga", 0.0, 0.0, 0.3854], ["Ga", 0.1667, 0.3333, 0.3854], ["Ga", 0.3333, 0.6667, 0.3854], ["Ga", 0.3333, 0.1667, 0.3854], ["Ga", 0.5, 0.5, 0.3854], ["Ga", 0.6667, 0.8333, 0.3854], ["Ga", 0.5, 0.0, 0.3854], ["Ga", 0.6667, 0.3333, 0.3854], ["Ga", 0.8333, 0.6667, 0.3854], ["Ga", 0.8333, 0.1667, 0.3854], ["N", 0.1667, 0.6667, 0.3714], ["N", 0.3333, 1.0, 0.3714], ["N", 0.1667, 0.1667, 0.3714], ["N", 0.3333, 0.5, 0.3714], ["N", 0.5, 0.8333, 0.3714], ["N", 0.5, 0.3333, 0.3714], ["N", 0.6667, 0.6667, 0.3714], ["N", 0.8333, 1.0, 0.3714], ["N", 0.6667, 0.1667, 0.3714], ["N", 0.8333, 0.5, 0.3714], ["N", 0.0, 0.8333, 0.3714], ["N", 1.0, 0.3333, 0.3714], ["H", 0.3333, 1.0, 0.3492], ["H", 0.1667, 0.1667, 0.3492], ["H", 0.3333, 0.5, 0.3492], ["H", 0.5, 0.8333, 0.3492], ["H", 0.6667, 0.6667, 0.3492], ["H", 0.6667, 0.1667, 0.3492], ["H", 0.8333, 0.5, 0.3492], ["H", 0.0, 0.8333, 0.3492], ["H", 1.0, 0.3333, 0.3492], ["Ga", 0.9981, 0.499, 0.9999], ["Ga", 0.1714, 0.835, 0.9973], ["Ga", 0.9992, 0.9966, 0.0004], ["Ga", 0.1636, 0.3367, 0.9982], ["Ga", 0.3367, 0.6663, 1.0], ["Ga", 0.3323, 0.1703, 0.0021], ["Ga", 0.4972, 0.4977, 0.0004], ["Ga", 0.6721, 0.8318, 0.0004], ["Ga", 0.502, 0.0027, 0.0002], ["Ga", 0.6622, 0.3304, 0.9986], ["Ga", 0.835, 0.6636, 0.9994], ["Ga", 0.836, 0.169, 0.9988], ["N", 0.1684, 0.6674, 0.0125], ["N", 0.336, 0.0024, 0.0142], ["N", 0.1618, 0.1683, 0.0138], ["N", 0.332, 0.4986, 0.0147], ["N", 0.5051, 0.837, 0.0136], ["N", 0.5004, 0.3339, 0.0148], ["N", 0.6666, 0.6637, 0.0137], ["N", 0.835, 0.0014, 0.0135], ["N", 0.6687, 0.1673, 0.0132], ["N", 0.8293, 0.4963, 0.0139], ["N", 0.0028, 0.8306, 0.0139], ["N", 0.9986, 0.3338, 0.0145], ["Ga", 0.1668, 0.667, 0.0558], ["Ga", 0.3334, 0.9997, 0.0565], ["Ga", 0.1656, 0.1674, 0.0564], ["Ga", 0.3328, 0.4993, 0.0566], ["Ga", 0.5008, 0.834, 0.0564], ["Ga", 0.5007, 0.3337, 0.0569], ["Ga", 0.6667, 0.666, 0.0564], ["Ga", 0.8339, 0.0008, 0.0564], ["Ga", 0.6674, 0.1672, 0.0561], ["Ga", 0.8326, 0.4994, 0.0563], ["Ga", 0.0008, 0.8327, 0.0562], ["Ga", 0.0002, 0.3334, 0.0564], ["N", 0.0, 0.5, 0.0706], ["N", 0.1667, 0.8333, 0.0706], ["N", 0.0, 0.0, 0.0706], ["N", 0.1667, 0.3333, 0.0706], ["N", 0.3333, 0.6667, 0.0706], ["N", 0.3333, 0.1667, 0.0706], ["N", 0.5, 0.5, 0.0706], ["N", 0.6667, 0.8333, 0.0706], ["N", 0.5, 0.0, 0.0706], ["N", 0.6667, 0.3333, 0.0706], ["N", 0.8333, 0.6667, 0.0706], ["N", 0.8333, 0.1667, 0.0706], ["Ga", 0.0, 0.5, 0.1133], ["Ga", 0.1667, 0.8333, 0.1133], ["Ga", 0.0, 0.0, 0.1133], ["Ga", 0.1667, 0.3333, 0.1133], ["Ga", 0.3333, 0.6667, 0.1133], ["Ga", 0.3333, 0.1667, 0.1133], ["Ga", 0.5, 0.5, 0.1133], ["Ga", 0.6667, 0.8333, 0.1133], ["Ga", 0.5, 0.0, 0.1133], ["Ga", 0.6667, 0.3333, 0.1133], ["Ga", 0.8333, 0.6667, 0.1133], ["Ga", 0.8333, 0.1667, 0.1133], ["N", 0.1667, 0.6667, 0.1273], ["N", 0.3333, 1.0, 0.1273], ["N", 0.1667, 0.1667, 0.1273], ["N", 0.3333, 0.5, 0.1273], ["N", 0.5, 0.8333, 0.1273], ["N", 0.5, 0.3333, 0.1273], ["N", 0.6667, 0.6667, 0.1273], ["N", 0.8333, 1.0, 0.1273], ["N", 0.6667, 0.1667, 0.1273], ["N", 0.8333, 0.5, 0.1273], ["N", 0.0, 0.8333, 0.1273], ["N", 1.0, 0.3333, 0.1273], ["Ga", 0.1667, 0.6667, 0.1699], ["Ga", 0.3333, 1.0, 0.1699], ["Ga", 0.1667, 0.1667, 0.1699], ["Ga", 0.3333, 0.5, 0.1699], ["Ga", 0.5, 0.8333, 0.1699], ["Ga", 0.5, 0.3333, 0.1699], ["Ga", 0.6667, 0.6667, 0.1699], ["Ga", 0.8333, 1.0, 0.1699], ["Ga", 0.6667, 0.1667, 0.1699], ["Ga", 0.8333, 0.5, 0.1699], ["Ga", 0.0, 0.8333, 0.1699], ["Ga", 1.0, 0.3333, 0.1699], ["N", 0.0, 0.5, 0.1839], ["N", 0.1667, 0.8333, 0.1839], ["N", 0.0, 0.0, 0.1839], ["N", 0.1667, 0.3333, 0.1839], ["N", 0.3333, 0.6667, 0.1839], ["N", 0.3333, 0.1667, 0.1839], ["N", 0.5, 0.5, 0.1839], ["N", 0.6667, 0.8333, 0.1839], ["N", 0.5, 0.0, 0.1839], ["N", 0.6667, 0.3333, 0.1839], ["N", 0.8333, 0.6667, 0.1839], ["N", 0.8333, 0.1667, 0.1839], ["Ga", 0.0, 0.5, 0.2266], ["Ga", 0.1667, 0.8333, 0.2266], ["Ga", 0.0, 0.0, 0.2266], ["Ga", 0.1667, 0.3333, 0.2266], ["Ga", 0.3333, 0.6667, 0.2266], ["Ga", 0.3333, 0.1667, 0.2266], ["Ga", 0.5, 0.5, 0.2266], ["Ga", 0.6667, 0.8333, 0.2266], ["Ga", 0.5, 0.0, 0.2266], ["Ga", 0.6667, 0.3333, 0.2266], ["Ga", 0.8333, 0.6667, 0.2266], ["Ga", 0.8333, 0.1667, 0.2266], ["N", 0.1667, 0.6667, 0.2406], ["N", 0.3333, 1.0, 0.2406], ["N", 0.1667, 0.1667, 0.2406], ["N", 0.3333, 0.5, 0.2406], ["N", 0.5, 0.8333, 0.2406], ["N", 0.5, 0.3333, 0.2406], ["N", 0.6667, 0.6667, 0.2406], ["N", 0.8333, 1.0, 0.2406], ["N", 0.6667, 0.1667, 0.2406], ["N", 0.8333, 0.5, 0.2406], ["N", 0.0, 0.8333, 0.2406], ["N", 1.0, 0.3333, 0.2406], ["H", 0.3333, 1.0, 0.2628], ["H", 0.1667, 0.1667, 0.2628], ["H", 0.3333, 0.5, 0.2628], ["H", 0.5, 0.8333, 0.2628], ["H", 0.6667, 0.6667, 0.2628], ["H", 0.6667, 0.1667, 0.2628], ["H", 0.8333, 0.5, 0.2628], ["H", 0.0, 0.8333, 0.2628], ["H", 1.0, 0.3333, 0.2628], ["N", 0.1372, 0.8469, 0.6534], ["O", 0.7227, 0.2823, 0.7103], ["N", 0.2448, 0.412, 0.8465], ["O", 0.9683, 0.6292, 0.7642], ["N", 0.3479, 0.7327, 0.8527], ["Ti", 0.021, 0.0659, 0.7239], ["Ti", 0.8991, 0.4491, 0.8413], ["Ti", 0.6116, 0.384, 0.7984], ["O", 0.3323, 0.3544, 0.6972], ["O", 0.9073, 0.6369, 0.7034], ["O", 0.3379, 0.3563, 0.9112], ["N", 0.5324, 0.7059, 0.9083], ["Ti", 0.978, 0.9284, 0.884], ["Ti", 0.5392, 0.8145, 0.9418], ["N", 0.5839, 0.7454, 0.8015], ["O", 0.7048, 0.8334, 0.9594], ["O", 0.4367, 0.1364, 0.701], ["Ti", 0.4669, 0.8226, 0.8185], ["O", 0.0053, 0.8186, 0.8595], ["O", 0.639, 0.8719, 0.7479], ["O", 0.2025, 0.199, 0.742], ["O", 0.146, 0.7649, 0.811], ["Ti", 0.2027, 0.2129, 0.6753], ["O", 0.0242, 0.4691, 0.8099], ["Ti", 0.0627, 0.3782, 0.6777], ["O", 0.8521, 0.846, 0.8076], ["O", 0.9591, 0.4792, 0.9604], ["N", 0.633, 0.313, 0.9568], ["O", 0.1377, 0.0206, 0.6948], ["O", 0.9957, 0.9576, 0.96], ["Ti", 0.2419, 0.3908, 0.7341], ["Ti", 0.673, 0.655, 0.8999], ["Ti", 0.5195, 0.8603, 0.67], ["N", 0.2041, 0.5109, 0.7028], ["Be", 0.5795, 0.9461, 0.7286], ["O", 0.8528, 0.2024, 0.6531], ["N", 0.0283, 0.2019, 0.6975], ["Be", 0.3745, 0.0256, 0.7299], ["Ti", 0.1782, 0.0139, 0.9454], ["O", 0.2731, 0.8762, 0.7089], ["Ti", 0.2781, 0.9783, 0.6744], ["O", 0.5501, 0.6368, 0.6935], ["Ti", 0.6736, 0.2412, 0.7497], ["O", 0.0227, 0.2611, 0.9014], ["Ti", 0.2022, 0.5492, 0.8388], ["N", 0.6803, 0.8924, 0.6507], ["Be", 0.3543, 0.9022, 0.9428], ["O", 0.242, 0.5251, 0.9038], ["O", 0.2895, 0.947, 0.8662], ["Ti", 0.3712, 0.7029, 0.8926], ["Ti", 0.264, 0.7034, 0.717], ["O", 0.9212, 0.1621, 0.815], ["Ti", 0.4361, 0.5659, 0.7917], ["O", 0.2235, 0.1709, 0.7995], ["Ti", 0.7948, 0.4689, 0.9385], ["Ti", 0.7346, 0.8213, 0.8369], ["O", 0.4777, 0.4804, 0.6472], ["Ti", 0.969, 0.8574, 0.674], ["O", 0.854, 0.1856, 0.9582], ["O", 0.2986, 0.1495, 0.6508], ["N", 0.6528, 0.4872, 0.9126], ["O", 0.2311, 0.6894, 0.7536], ["Be", 0.2497, 0.1367, 0.7683], ["Ti", 0.8175, 0.1076, 0.8474], ["O", 0.8176, 0.2371, 0.7639], ["O", 0.6587, 0.0205, 0.6962], ["Ti", 0.3892, 0.5219, 0.6729], ["Ti", 0.3223, 0.4921, 0.9409], ["N", 0.4442, 0.1592, 0.9147], ["Be", 0.8233, 0.3283, 0.6572], ["O", 0.1136, 0.3666, 0.7617], ["O", 0.6912, 0.4246, 0.7575], ["N", 0.9637, 0.4793, 0.6579], ["N", 0.9181, 0.0406, 0.7589], ["O", 0.5079, 0.0043, 0.9576], ["Ti", 0.9714, 0.331, 0.9369], ["N", 0.1546, 0.3793, 0.9579], ["O", 0.9724, 0.9975, 0.6492], ["Ti", 0.7706, 0.8544, 0.773], ["O", 0.5592, 0.2054, 0.7864], ["Ti", 0.9593, 0.2092, 0.7771], ["O", 0.6478, 0.9517, 0.8364], ["N", 0.4123, 0.5402, 0.7498], ["N", 0.3898, 0.6781, 0.9601], ["O", 0.5289, 0.0464, 0.7422], ["O", 0.3953, 0.8448, 0.9157], ["Ti", 0.1079, 0.6309, 0.7852], ["Be", 0.5418, 0.1517, 0.9419], ["Ti", 0.1472, 0.7818, 0.8512], ["O", 0.1448, 0.0135, 0.9058], ["O", 0.8526, 0.3825, 0.9141], ["N", 0.4641, 0.988, 0.6554], ["O", 0.1891, 0.1712, 0.8655], ["Be", 0.8516, 0.8138, 0.9487], ["O", 0.4559, 0.7925, 0.7117], ["Be", 0.9141, 0.5912, 0.6713], ["O", 0.4341, 0.9295, 0.7969], ["Ti", 0.8279, 0.5994, 0.7402], ["O", 0.3119, 0.1787, 0.9622], ["N", 0.1819, 0.3526, 0.652], ["Ti", 0.489, 0.341, 0.9319], ["Ti", 0.8257, 0.0225, 0.6756], ["O", 0.2997, 0.62, 0.8019], ["O", 0.8593, 0.68, 0.6525], ["N", 0.866, 0.9792, 0.8624], ["Ti", 0.3313, 0.1147, 0.8809], ["O", 0.4281, 0.2304, 0.8487], ["N", 0.8697, 0.9132, 0.6998], ["Ti", 0.5907, 0.1596, 0.684], ["O", 0.7635, 0.4691, 0.822], ["O", 0.6689, 0.2941, 0.6526], ["Be", 0.4379, 0.0477, 0.778], ["O", 0.3181, 0.0508, 0.7591], ["Ti", 0.5693, 0.6902, 0.731], ["Ti", 0.3062, 0.2744, 0.8306], ["O", 0.834, 0.6636, 0.9589], ["N", 0.741, 0.705, 0.7481], ["O", 0.8233, 0.274, 0.8551], ["N", 0.4703, 0.4246, 0.8045], ["N", 0.2108, 0.8748, 0.9568], ["O", 0.4645, 0.4664, 0.9603], ["N", 0.0618, 0.5864, 0.8601], ["Ti", 0.1916, 0.3265, 0.8856], ["O", 0.6839, 0.6701, 0.8601], ["O", 0.849, 0.807, 0.9122], ["O", 0.3793, 0.6787, 0.6527]]}, "structure_after_r2scan": {"lattice_angstrom": [[9.567, 5.524, 0.0], [-9.567, 5.524, 0.0], [0.0, 0.0, 45.847]], "sites_fractional": [["Ga", 0.9979, 0.4995, 0.6158], ["Ga", 0.1613, 0.8319, 0.6135], ["Ga", 0.9978, 0.9998, 0.6091], ["Ga", 0.1672, 0.3362, 0.6108], ["Ga", 0.3364, 0.667, 0.612], ["Ga", 0.3292, 0.1641, 0.6107], ["Ga", 0.4997, 0.4983, 0.6084], ["Ga", 0.6682, 0.8378, 0.6113], ["Ga", 0.4946, 0.9983, 0.6135], ["Ga", 0.6622, 0.3275, 0.6122], ["Ga", 0.8338, 0.6669, 0.6124], ["Ga", 0.8343, 0.1676, 0.6117], ["N", 0.1653, 0.6647, 0.6003], ["N", 0.3294, 0.9974, 0.598], ["N", 0.1653, 0.1682, 0.5972], ["N", 0.3332, 0.5016, 0.5966], ["N", 0.4986, 0.8346, 0.5977], ["N", 0.4989, 0.3284, 0.5975], ["N", 0.6685, 0.6693, 0.5983], ["N", 0.8339, 0.0039, 0.5966], ["N", 0.6642, 0.1622, 0.5984], ["N", 0.8302, 0.4972, 0.5993], ["N", 0.9978, 0.8326, 0.5971], ["N", 0.9995, 0.3364, 0.5983], ["Ga", 0.166, 0.666, 0.5565], ["Ga", 0.3329, 0.999, 0.5556], ["Ga", 0.1667, 0.1672, 0.5548], ["Ga", 0.3327, 0.5006, 0.5546], ["Ga", 0.4996, 0.8339, 0.5554], ["Ga", 0.5003, 0.3319, 0.5549], ["Ga", 0.6681, 0.668, 0.5553], ["Ga", 0.8333, 0.001, 0.5546], ["Ga", 0.666, 0.1654, 0.5557], ["Ga", 0.8334, 0.4996, 0.5562], ["Ga", 0.0001, 0.8329, 0.5551], ["Ga", 0.9998, 0.3343, 0.5557], ["N", 0.0, 0.5, 0.5414], ["N", 0.1667, 0.8333, 0.5414], ["N", 0.0, 0.0, 0.5414], ["N", 0.1667, 0.3333, 0.5414], ["N", 0.3333, 0.6667, 0.5414], ["N", 0.3333, 0.1667, 0.5414], ["N", 0.5, 0.5, 0.5414], ["N", 0.6667, 0.8333, 0.5414], ["N", 0.5, 0.0, 0.5414], ["N", 0.6667, 0.3333, 0.5414], ["N", 0.8333, 0.6667, 0.5414], ["N", 0.8333, 0.1667, 0.5414], ["Ga", 0.0, 0.5, 0.4987], ["Ga", 0.1667, 0.8333, 0.4987], ["Ga", 0.0, 0.0, 0.4987], ["Ga", 0.1667, 0.3333, 0.4987], ["Ga", 0.3333, 0.6667, 0.4987], ["Ga", 0.3333, 0.1667, 0.4987], ["Ga", 0.5, 0.5, 0.4987], ["Ga", 0.6667, 0.8333, 0.4987], ["Ga", 0.5, 0.0, 0.4987], ["Ga", 0.6667, 0.3333, 0.4987], ["Ga", 0.8333, 0.6667, 0.4987], ["Ga", 0.8333, 0.1667, 0.4987], ["N", 0.1667, 0.6667, 0.4847], ["N", 0.3333, 1.0, 0.4847], ["N", 0.1667, 0.1667, 0.4847], ["N", 0.3333, 0.5, 0.4847], ["N", 0.5, 0.8333, 0.4847], ["N", 0.5, 0.3333, 0.4847], ["N", 0.6667, 0.6667, 0.4847], ["N", 0.8333, 1.0, 0.4847], ["N", 0.6667, 0.1667, 0.4847], ["N", 0.8333, 0.5, 0.4847], ["N", 0.0, 0.8333, 0.4847], ["N", 1.0, 0.3333, 0.4847], ["Ga", 0.1667, 0.6667, 0.442], ["Ga", 0.3333, 1.0, 0.442], ["Ga", 0.1667, 0.1667, 0.442], ["Ga", 0.3333, 0.5, 0.442], ["Ga", 0.5, 0.8333, 0.442], ["Ga", 0.5, 0.3333, 0.442], ["Ga", 0.6667, 0.6667, 0.442], ["Ga", 0.8333, 1.0, 0.442], ["Ga", 0.6667, 0.1667, 0.442], ["Ga", 0.8333, 0.5, 0.442], ["Ga", 0.0, 0.8333, 0.442], ["Ga", 1.0, 0.3333, 0.442], ["N", 0.0, 0.5, 0.4281], ["N", 0.1667, 0.8333, 0.4281], ["N", 0.0, 0.0, 0.4281], ["N", 0.1667, 0.3333, 0.4281], ["N", 0.3333, 0.6667, 0.4281], ["N", 0.3333, 0.1667, 0.4281], ["N", 0.5, 0.5, 0.4281], ["N", 0.6667, 0.8333, 0.4281], ["N", 0.5, 0.0, 0.4281], ["N", 0.6667, 0.3333, 0.4281], ["N", 0.8333, 0.6667, 0.4281], ["N", 0.8333, 0.1667, 0.4281], ["Ga", 0.0, 0.5, 0.3854], ["Ga", 0.1667, 0.8333, 0.3854], ["Ga", 0.0, 0.0, 0.3854], ["Ga", 0.1667, 0.3333, 0.3854], ["Ga", 0.3333, 0.6667, 0.3854], ["Ga", 0.3333, 0.1667, 0.3854], ["Ga", 0.5, 0.5, 0.3854], ["Ga", 0.6667, 0.8333, 0.3854], ["Ga", 0.5, 0.0, 0.3854], ["Ga", 0.6667, 0.3333, 0.3854], ["Ga", 0.8333, 0.6667, 0.3854], ["Ga", 0.8333, 0.1667, 0.3854], ["N", 0.1667, 0.6667, 0.3714], ["N", 0.3333, 1.0, 0.3714], ["N", 0.1667, 0.1667, 0.3714], ["N", 0.3333, 0.5, 0.3714], ["N", 0.5, 0.8333, 0.3714], ["N", 0.5, 0.3333, 0.3714], ["N", 0.6667, 0.6667, 0.3714], ["N", 0.8333, 1.0, 0.3714], ["N", 0.6667, 0.1667, 0.3714], ["N", 0.8333, 0.5, 0.3714], ["N", 0.0, 0.8333, 0.3714], ["N", 1.0, 0.3333, 0.3714], ["H", 0.3333, 1.0, 0.3492], ["H", 0.1667, 0.1667, 0.3492], ["H", 0.3333, 0.5, 0.3492], ["H", 0.5, 0.8333, 0.3492], ["H", 0.6667, 0.6667, 0.3492], ["H", 0.6667, 0.1667, 0.3492], ["H", 0.8333, 0.5, 0.3492], ["H", 0.0, 0.8333, 0.3492], ["H", 1.0, 0.3333, 0.3492], ["Ga", 0.9984, 0.4989, 0.0002], ["Ga", 0.1728, 0.8357, 0.9975], ["Ga", 0.9999, 0.9963, 0.0008], ["Ga", 0.1643, 0.3376, 0.9988], ["Ga", 0.3389, 0.6666, 0.0004], ["Ga", 0.333, 0.1703, 0.0021], ["Ga", 0.4976, 0.497, 0.0008], ["Ga", 0.6729, 0.8322, 0.0007], ["Ga", 0.503, 0.0029, 0.0004], ["Ga", 0.6631, 0.3305, 0.9991], ["Ga", 0.8356, 0.6636, 0.9998], ["Ga", 0.8374, 0.1694, 0.9991], ["N", 0.1697, 0.6675, 0.0125], ["N", 0.3373, 0.003, 0.0143], ["N", 0.1627, 0.1682, 0.0138], ["N", 0.3333, 0.4988, 0.015], ["N", 0.5066, 0.8379, 0.0139], ["N", 0.5009, 0.3335, 0.015], ["N", 0.667, 0.6638, 0.0138], ["N", 0.8362, 0.0019, 0.0136], ["N", 0.6699, 0.1674, 0.0133], ["N", 0.8301, 0.4965, 0.0142], ["N", 0.004, 0.8307, 0.014], ["N", 0.999, 0.3341, 0.0147], ["Ga", 0.1669, 0.6671, 0.0558], ["Ga", 0.3336, 0.9999, 0.0566], ["Ga", 0.1656, 0.1675, 0.0564], ["Ga", 0.3329, 0.4994, 0.0568], ["Ga", 0.501, 0.8342, 0.0565], ["Ga", 0.5007, 0.3336, 0.057], ["Ga", 0.6667, 0.6659, 0.0565], ["Ga", 0.834, 0.0009, 0.0564], ["Ga", 0.6674, 0.1671, 0.0562], ["Ga", 0.8325, 0.4994, 0.0564], ["Ga", 0.0009, 0.8326, 0.0563], ["Ga", 0.0001, 0.3334, 0.0566], ["N", 0.0, 0.5, 0.0706], ["N", 0.1667, 0.8333, 0.0706], ["N", 0.0, 0.0, 0.0706], ["N", 0.1667, 0.3333, 0.0706], ["N", 0.3333, 0.6667, 0.0706], ["N", 0.3333, 0.1667, 0.0706], ["N", 0.5, 0.5, 0.0706], ["N", 0.6667, 0.8333, 0.0706], ["N", 0.5, 0.0, 0.0706], ["N", 0.6667, 0.3333, 0.0706], ["N", 0.8333, 0.6667, 0.0706], ["N", 0.8333, 0.1667, 0.0706], ["Ga", 0.0, 0.5, 0.1133], ["Ga", 0.1667, 0.8333, 0.1133], ["Ga", 0.0, 0.0, 0.1133], ["Ga", 0.1667, 0.3333, 0.1133], ["Ga", 0.3333, 0.6667, 0.1133], ["Ga", 0.3333, 0.1667, 0.1133], ["Ga", 0.5, 0.5, 0.1133], ["Ga", 0.6667, 0.8333, 0.1133], ["Ga", 0.5, 0.0, 0.1133], ["Ga", 0.6667, 0.3333, 0.1133], ["Ga", 0.8333, 0.6667, 0.1133], ["Ga", 0.8333, 0.1667, 0.1133], ["N", 0.1667, 0.6667, 0.1273], ["N", 0.3333, 1.0, 0.1273], ["N", 0.1667, 0.1667, 0.1273], ["N", 0.3333, 0.5, 0.1273], ["N", 0.5, 0.8333, 0.1273], ["N", 0.5, 0.3333, 0.1273], ["N", 0.6667, 0.6667, 0.1273], ["N", 0.8333, 1.0, 0.1273], ["N", 0.6667, 0.1667, 0.1273], ["N", 0.8333, 0.5, 0.1273], ["N", 0.0, 0.8333, 0.1273], ["N", 1.0, 0.3333, 0.1273], ["Ga", 0.1667, 0.6667, 0.1699], ["Ga", 0.3333, 1.0, 0.1699], ["Ga", 0.1667, 0.1667, 0.1699], ["Ga", 0.3333, 0.5, 0.1699], ["Ga", 0.5, 0.8333, 0.1699], ["Ga", 0.5, 0.3333, 0.1699], ["Ga", 0.6667, 0.6667, 0.1699], ["Ga", 0.8333, 1.0, 0.1699], ["Ga", 0.6667, 0.1667, 0.1699], ["Ga", 0.8333, 0.5, 0.1699], ["Ga", 0.0, 0.8333, 0.1699], ["Ga", 1.0, 0.3333, 0.1699], ["N", 0.0, 0.5, 0.1839], ["N", 0.1667, 0.8333, 0.1839], ["N", 0.0, 0.0, 0.1839], ["N", 0.1667, 0.3333, 0.1839], ["N", 0.3333, 0.6667, 0.1839], ["N", 0.3333, 0.1667, 0.1839], ["N", 0.5, 0.5, 0.1839], ["N", 0.6667, 0.8333, 0.1839], ["N", 0.5, 0.0, 0.1839], ["N", 0.6667, 0.3333, 0.1839], ["N", 0.8333, 0.6667, 0.1839], ["N", 0.8333, 0.1667, 0.1839], ["Ga", 0.0, 0.5, 0.2266], ["Ga", 0.1667, 0.8333, 0.2266], ["Ga", 0.0, 0.0, 0.2266], ["Ga", 0.1667, 0.3333, 0.2266], ["Ga", 0.3333, 0.6667, 0.2266], ["Ga", 0.3333, 0.1667, 0.2266], ["Ga", 0.5, 0.5, 0.2266], ["Ga", 0.6667, 0.8333, 0.2266], ["Ga", 0.5, 0.0, 0.2266], ["Ga", 0.6667, 0.3333, 0.2266], ["Ga", 0.8333, 0.6667, 0.2266], ["Ga", 0.8333, 0.1667, 0.2266], ["N", 0.1667, 0.6667, 0.2406], ["N", 0.3333, 1.0, 0.2406], ["N", 0.1667, 0.1667, 0.2406], ["N", 0.3333, 0.5, 0.2406], ["N", 0.5, 0.8333, 0.2406], ["N", 0.5, 0.3333, 0.2406], ["N", 0.6667, 0.6667, 0.2406], ["N", 0.8333, 1.0, 0.2406], ["N", 0.6667, 0.1667, 0.2406], ["N", 0.8333, 0.5, 0.2406], ["N", 0.0, 0.8333, 0.2406], ["N", 1.0, 0.3333, 0.2406], ["H", 0.3333, 1.0, 0.2628], ["H", 0.1667, 0.1667, 0.2628], ["H", 0.3333, 0.5, 0.2628], ["H", 0.5, 0.8333, 0.2628], ["H", 0.6667, 0.6667, 0.2628], ["H", 0.6667, 0.1667, 0.2628], ["H", 0.8333, 0.5, 0.2628], ["H", 0.0, 0.8333, 0.2628], ["H", 1.0, 0.3333, 0.2628], ["N", 0.1426, 0.8407, 0.6543], ["O", 0.7338, 0.277, 0.7093], ["N", 0.2567, 0.4163, 0.8464], ["O", 0.9724, 0.6295, 0.7646], ["N", 0.3567, 0.7334, 0.852], ["Ti", 0.0271, 0.0647, 0.7236], ["Ti", 0.9079, 0.4438, 0.8409], ["Ti", 0.6238, 0.3864, 0.7969], ["O", 0.3332, 0.3505, 0.697], ["O", 0.9204, 0.6437, 0.703], ["O", 0.3399, 0.355, 0.9119], ["N", 0.5385, 0.7078, 0.9083], ["Ti", 0.9774, 0.9206, 0.8845], ["Ti", 0.5416, 0.8152, 0.942], ["N", 0.5922, 0.7418, 0.8017], ["O", 0.7058, 0.8347, 0.9598], ["O", 0.4437, 0.1371, 0.7012], ["Ti", 0.4728, 0.8213, 0.8179], ["O", 0.0023, 0.8056, 0.8611], ["O", 0.6404, 0.8637, 0.7476], ["O", 0.2061, 0.1966, 0.7426], ["O", 0.1495, 0.7578, 0.8113], ["Ti", 0.2047, 0.2113, 0.6747], ["O", 0.035, 0.4684, 0.8096], ["Ti", 0.0662, 0.3783, 0.6781], ["O", 0.8591, 0.8406, 0.8068], ["O", 0.9579, 0.4781, 0.961], ["N", 0.633, 0.3113, 0.9573], ["O", 0.1416, 0.0187, 0.6952], ["O", 0.9957, 0.9556, 0.9604], ["Ti", 0.247, 0.3886, 0.7343], ["Ti", 0.6741, 0.6526, 0.8993], ["Ti", 0.5213, 0.8552, 0.6698], ["N", 0.2055, 0.5078, 0.7031], ["Be", 0.5824, 0.9386, 0.7281], ["O", 0.8534, 0.1991, 0.6535], ["N", 0.0317, 0.2017, 0.6982], ["Be", 0.3824, 0.0249, 0.7302], ["Ti", 0.1767, 0.0127, 0.9454], ["O", 0.2789, 0.879, 0.7096], ["Ti", 0.2811, 0.9774, 0.6748], ["O", 0.552, 0.634, 0.693], ["Ti", 0.6807, 0.2353, 0.749], ["O", 0.0311, 0.2641, 0.9026], ["Ti", 0.212, 0.5496, 0.8376], ["N", 0.6825, 0.8858, 0.651], ["Be", 0.3588, 0.9078, 0.9419], ["O", 0.249, 0.5276, 0.9044], ["O", 0.2884, 0.9382, 0.8679], ["Ti", 0.3777, 0.7035, 0.892], ["Ti", 0.2654, 0.7027, 0.7164], ["O", 0.9334, 0.1602, 0.814], ["Ti", 0.444, 0.563, 0.7922], ["O", 0.2306, 0.169, 0.7999], ["Ti", 0.7941, 0.4672, 0.9388], ["Ti", 0.7394, 0.8152, 0.8358], ["O", 0.4824, 0.4737, 0.6474], ["Ti", 0.9716, 0.8554, 0.6745], ["O", 0.8567, 0.1867, 0.9586], ["O", 0.3012, 0.1464, 0.6511], ["N", 0.6509, 0.486, 0.914], ["O", 0.2381, 0.6889, 0.753], ["Be", 0.2563, 0.1361, 0.7686], ["Ti", 0.8245, 0.1027, 0.8462], ["O", 0.8239, 0.2325, 0.7641], ["O", 0.663, 0.013, 0.696], ["Ti", 0.3935, 0.518, 0.6724], ["Ti", 0.3224, 0.4926, 0.9415], ["N", 0.4433, 0.1535, 0.9156], ["Be", 0.8252, 0.3261, 0.6584], ["O", 0.1216, 0.3678, 0.762], ["O", 0.7009, 0.4213, 0.756], ["N", 0.9666, 0.4774, 0.6584], ["N", 0.9235, 0.0343, 0.7585], ["O", 0.5107, 0.0031, 0.9579], ["Ti", 0.972, 0.3317, 0.937], ["N", 0.1559, 0.3831, 0.9589], ["O", 0.9763, 0.997, 0.6497], ["Ti", 0.7759, 0.8486, 0.7727], ["O", 0.568, 0.2051, 0.7859], ["Ti", 0.9679, 0.205, 0.7764], ["O", 0.6557, 0.9482, 0.8352], ["N", 0.4185, 0.5348, 0.7501], ["N", 0.3957, 0.6769, 0.961], ["O", 0.5367, 0.0434, 0.7411], ["O", 0.3988, 0.8421, 0.9161], ["Ti", 0.114, 0.6285, 0.785], ["Be", 0.5461, 0.1513, 0.9422], ["Ti", 0.1476, 0.7762, 0.8518], ["O", 0.1448, 0.0115, 0.9056], ["O", 0.8549, 0.3834, 0.9144], ["N", 0.4671, 0.9847, 0.6558], ["O", 0.1978, 0.1759, 0.8658], ["Be", 0.8494, 0.8109, 0.949], ["O", 0.4578, 0.7885, 0.7112], ["Be", 0.922, 0.5942, 0.671], ["O", 0.4377, 0.9316, 0.7977], ["Ti", 0.8356, 0.5966, 0.7395], ["O", 0.3116, 0.1768, 0.9623], ["N", 0.185, 0.3516, 0.6524], ["Ti", 0.4874, 0.3387, 0.9326], ["Ti", 0.8272, 0.0178, 0.6756], ["O", 0.3104, 0.622, 0.8013], ["O", 0.8629, 0.68, 0.6526], ["N", 0.8708, 0.9762, 0.8624], ["Ti", 0.3325, 0.1093, 0.8814], ["O", 0.4322, 0.2241, 0.8495], ["N", 0.8722, 0.9084, 0.7], ["Ti", 0.5953, 0.1561, 0.6839], ["O", 0.7716, 0.4638, 0.8216], ["O", 0.6719, 0.2927, 0.6529], ["Be", 0.4415, 0.0502, 0.7796], ["O", 0.3261, 0.0514, 0.7594], ["Ti", 0.5728, 0.6841, 0.7307], ["Ti", 0.3157, 0.2728, 0.831], ["O", 0.8327, 0.6621, 0.9596], ["N", 0.7436, 0.6968, 0.7482], ["O", 0.8375, 0.2708, 0.8557], ["N", 0.4829, 0.4247, 0.8053], ["N", 0.2145, 0.8778, 0.957], ["O", 0.4613, 0.4611, 0.961], ["N", 0.0683, 0.5816, 0.8604], ["Ti", 0.1977, 0.3278, 0.8858], ["O", 0.6869, 0.6662, 0.8595], ["O", 0.847, 0.8036, 0.9128], ["O", 0.3809, 0.6742, 0.6526]]}, "definitions": "The barrier for holes is the channel's valence edge less the insulator's, and that for electrons is the insulator's conduction edge less the channel's. By our own rule, the glass's valence edge passes over one filled level for every 20 anions, which in oxides usually puts it 0.2 to 0.7 eV under the highest, and with nitrogen can put it further. Its conduction edge passes over up to as many empty levels that are spread over fewer than ten atoms.", "run_times": ["r²SCAN and HSE06 on the channel's crystal (4 atoms): 11 s on 16 vCPUs (Intel Xeon).", "melt, quench and vibrations of the glass with PET-MAD, 6 runs (113 atoms): 1,085 to 2,674 s each on 4 vCPUs (AMD EPYC, Intel Xeon).", "r²SCAN relaxation of the glass in the DFT code, 6 runs (113 atoms): 223 to 890 s each on 16 vCPUs (AMD EPYC, Intel Xeon).", "levels of the glass in the DFT code, once with HSE06 and twice with dielectric-dependent PBE0, 6 runs (113 atoms): 370 to 786 s each on 16 vCPUs (AMD EPYC, Intel Xeon).", "melt and quench of the insulator on the channel with PET-MAD, 10 runs (294 atoms): 917 to 1,589 s each on 16 vCPUs (AMD EPYC, Intel Xeon).", "r²SCAN relaxation of the stack in the DFT code, 10 runs (384 atoms): 327 to 1,769 s each on 16 vCPUs (Intel Xeon)."]}